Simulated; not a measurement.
{"formula": "Cd2GeO4", "space_group": "Pnma", "property": "the gap in a hybrid made for molecules, with unscreened exchange at long range", "method": {"name": "a long-range corrected hybrid, starting from the crystal as relaxed in r²SCAN", "program": "dft", "settings": {"hybrid": "LC-wPBE"}, "run_in": "LC-ωPBE", "as_run": ["The DFT code calculated the crystal as relaxed in r²SCAN, with no atom moved, in LC-ωPBE, which has no exact exchange at short range and 100% at long range, on PBE."], "in_general": "CAM-B3LYP (Yanai et al., 2004) and LC-ωPBE (Vydrov and Scuseria, 2006) lack a crystal's screening. Spin–orbit coupling and zero-point motion are left out. Allowing for those, in our tests CAM-B3LYP's gaps were 1 to 3 eV too wide in semiconductors and main-group oxides, and LC-ωPBE's 4 to 5, reaching 5 and 7 with partly filled d shells. CAM-B3LYP was within about 1 eV in alkali halides and alkaline-earth fluorides. The DFT code gives the levels and the moments. Our own scripts find the band edges, taking levels between the k-mesh's points from a like hybrid of shorter range."}, "notes": ["The DFT code calculated the crystal as relaxed in r²SCAN, with no atom moved, in LC-ωPBE, which has no exact exchange at short range and 100% at long range, on PBE."], "structure": {"cell": {"a": 11.179, "b": 6.597, "c": 5.22}, "sites": [["Cd", "4a", 0, 0, 0], ["Cd", "4c", 0.2197, 0.25, 0.4883], ["Ge", "4c", 0.4017, 0.25, 0.933], ["O", "4c", 0.0471, 0.25, 0.7105], ["O", "4c", 0.4038, 0.25, 0.2668], ["O", "8d", 0.1652, 0.539, 0.2801]], "relaxed_in": "r²SCAN", "starting_structure": "a measured one from the Crystallography Open Database"}, "values": {"band_gap_by_LC-ωPBE_in_eV": 8.2}, "notes_on_the_results": {"notes": ["Band gap (LC-ωPBE): 8.20 eV, direct, at Γ. r²SCAN's own gap is 1.75 eV, and direct."]}, "run_times": {"this_calculation": ["LC-ωPBE single point (28 atoms, 30 k-points): 1.8 min on 16 vCPUs (AMD EPYC).", "The DFT code, double-range-separated hybrid single point with band energies (28 atoms, 30 k-points, bands at 7 k-points): 6.5 min on 16 vCPUs (Intel Xeon).", "Together these used 2.2 vCPU-hours."]}}